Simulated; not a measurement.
{"formula": "Sr3Ru2O7", "space_group": "Ccce", "property": "lattice thermal conductivity", "of": {"temperature_K": 300}, "method": {"name": "the phonons' Boltzmann equation with three-phonon, four-phonon and isotope scattering but none by electrons or spins, and wave-like tunnelling between branches, on forces from r²SCAN", "program": "The DFT code, phono3py 4.13 and FourPhonon 1.3, with our own scripts for the force constants", "known_error": "In our test on six metals, against the lattice's part in published calculations that have the electrons' scattering, three came within 15% and three were about 2 to 4 times too high, and four carbides and nitrides that we checked for their high values were 4 to 9 times too high."}, "notes": ["The crystal is taken as perfectly ordered, and any mixing of its elements on one kind of site, as in a solid solution, would usually lower the conductivity, and greatly if their masses differ widely.", "The conductivity is a mean over directions, for the perfect lattice as it is at 0 K, whether or not that survives to this temperature.", "The force constants were fitted to the forces in 58 randomly displaced supercells, without the long-range forces of Born charges, which need a gap.", "The forces are those of the ferromagnetic state that was calculated, at 0 K. Heat that the spins carry is left out, and so is their scattering of phonons. That scattering would lower the lattice's part, above all where the spins are disordered.", "In r²SCAN the crystal has no gap, or one of under 0.1 eV. Heat that electrons carry, which is most of a good metal's, is left out, and so is their scattering of phonons. In our test, InAs, InSb and black phosphorus, whose calculated gaps are under 0.1 eV, came within 13% of their measured conductivities. Cu, TiC and θ-TaN came within 15% of the lattice's part in published calculations that have that scattering, but W was 4 times as high. Al was about 2 to 3.5 times as high as published even without it. TiN, HfN, TaC and NbC, which were checked for their high values, were 4 to 9 times as high as published lattice parts.", "The strongest bonds set the cubic forces' share, which says little of a loosely held atom.", "The carriers' medians are weighted by the heat that each mode carries, and that of the free path needn't be the product of the other two. These medians follow whichever modes still carry the heat, so more scattering can raise them.", "Branches are counted from the lowest at each wavevector.", "The phonons' mesh has 294 wavevectors, and a listed mode's share of the heat is that of all its equivalent wavevectors together. The modes nearest Γ also stand for the longer waves that the mesh misses, so their shares, and those of the lowest frequencies, depend on the mesh. The four-phonon rates are sampled at random, so the lifetime and share of a mode that is scattered mostly that way can be far off.", "Tunnelling between branches is in the conductivity, and is left out of the shares of the heat and of the medians. Tunnelling isn't calculated again for any figure in grains, with one isotope or without four-phonon scattering.", "The grains' walls are taken to scatter every phonon.", "The heat capacity and the diffusivity too are the vibrations' alone.", "The supercells' electrons are smeared by 0.2 eV, which weakens any anomaly that comes from the Fermi surface.", "Wavevectors q are in the reciprocal axes of the conventional cell.", "The remaining notes are on the crystal's structure and ground state.", "Without a U, r²SCAN can turn an insulating oxide or halide with moments into a metal.", "r²SCAN can give a metal moments that are too large, or that the real one lacks, and can choose the wrong order."], "caution": "Some of these results are doubtful; see the notes after them.", "structure": {"origin_choice": 2, "cell": {"a": 5.531, "b": 20.583, "c": 5.532}, "sites": [["Sr", "4a", 0, 0.25, 0.25], ["Sr", "8f", 0, 0.0644, 0.25], ["Ru", "8f", 0, 0.6531, 0.25], ["O", "4b", 0, 0.25, 0.75], ["O", "8f", 0, 0.5555, 0.25], ["O", "16i", 0.2144, 0.154, 0.0358]], "relaxed_in": "r²SCAN", "starting_structure": "a calculated one from the Materials Project"}, "values": {"conductivity_W_per_m_K": 1.5, "conductivity_by_axis_W_per_m_K": {"a": 1.7, "b": 0.98, "c": 1.7}, "isotopically_pure_conductivity_W_per_m_K": 1.5, "conductivity_in_100_nm_grains_W_per_m_K": 1.4, "lattice_thermal_diffusivity_mm2_per_s": 0.56, "isochoric_heat_capacity_MJ_per_m3_K": 2.62, "heat_carriers": {"median_free_path_nm": 1.7, "median_speed_km_per_s": 2.2, "median_lifetime_ps": 0.85, "percent_of_heat_capacity_that_carries_half_the_heat": 5.2}, "frequency_below_which_heat_is_carried_cm-1": {"50%": 112, "90%": 583}, "percent_of_heat_by_frequency_cm-1": {"0 to 100": 48, "100 to 200": 20, "200 to 300": 9, "300 to 400": 5, "400 to 500": 2, "500 to 600": 11, "600 to 700": 6}, "percent_of_heat_by_branch": {"1": 9, "2": 19, "3": 8, "4": 5, "5": 3, "6": 1, "7 to 72": 55}, "modes_that_carry_the_most_heat": [{"branch": 2, "at": "q = (1/7, 0, 0)", "equivalent_wavevectors": 2, "frequency_cm-1": 35, "speed_km_per_s": 3.7, "lifetime_ps": 12, "percent_of_heat": 3.4}, {"branch": 3, "at": "q = (0, 1/3, 0)", "equivalent_wavevectors": 2, "frequency_cm-1": 35, "speed_km_per_s": 6.2, "lifetime_ps": 6.7, "percent_of_heat": 2.8}, {"branch": 2, "at": "q = (0, 0, 1/7)", "equivalent_wavevectors": 2, "frequency_cm-1": 35, "speed_km_per_s": 3.8, "lifetime_ps": 8.6, "percent_of_heat": 2.6}, {"branch": 3, "at": "q = (0, 0, 1/7)", "equivalent_wavevectors": 2, "frequency_cm-1": 53, "speed_km_per_s": 5.8, "lifetime_ps": 2.4, "percent_of_heat": 1.7}, {"branch": 2, "at": "q = (0, 1/3, 1/7)", "equivalent_wavevectors": 4, "frequency_cm-1": 37, "speed_km_per_s": 3.6, "lifetime_ps": 3.2, "percent_of_heat": 1.4}, {"branch": 2, "at": "q = (1/7, 1/3, 0)", "equivalent_wavevectors": 4, "frequency_cm-1": 37, "speed_km_per_s": 3.6, "lifetime_ps": 3.0, "percent_of_heat": 1.3}, {"branch": 2, "at": "q = (1/7, 0, 1/7)", "equivalent_wavevectors": 4, "frequency_cm-1": 40, "speed_km_per_s": 3.0, "lifetime_ps": 4.0, "percent_of_heat": 1.2}, {"branch": 4, "at": "q = (1/7, 0, 1/7)", "equivalent_wavevectors": 4, "frequency_cm-1": 75, "speed_km_per_s": 4.5, "lifetime_ps": 1.5, "percent_of_heat": 1.0}], "heat_capacity_weighted_anharmonic_linewidth_percent_of_frequency": 5.4, "cubic_forces_at_classical_thermal_displacements_percent_of_harmonic": 17, "four_phonon_percent_of_heat_carrying_phonons_scattering": 19, "tunnelling_percent_of_conductivity": 35}, "ground_state": {"method": "r²SCAN", "program": "dft", "energy_above_hull_meV_per_atom": 0, "magnetic_order": "ferromagnetic", "kind_of_order_is_decided_in_this_method": false}, "notes_on_the_results": {"notes": ["The conductivity would be 24% higher without four-phonon scattering, and 2% lower in the relaxation-time approximation.", "Our own correction for the longest sound waves, which phono3py's mesh samples poorly, gives 5% of the conductivity.", "At 300 K its phonons are strongly damped. Heat then also shifts their frequencies, which is left out, and can change the value by a third or more.", "In its harmonic spectrum, by frozen waves, a mode at Γ or on the zone's boundary is too soft, beside the calculation's noise, to be sure of its frequency or that it's real.", "The remaining notes are on the crystal's structure and ground state.", "The magnetic order is undecided, since the lowest states are too close to rank with confidence.", "The ground state leaves out spin–orbit coupling, which is strong on Ru, and can change or remove the moments, and with them the order and any gap."]}, "run_times": {"this_property": ["Drawing of randomly displaced supercells: 1 s on 4 vCPUs (AMD EPYC).", "r²SCAN single point, 62 runs (spin-polarised): from 40 s (72 atoms, 16 k-points) to 8.7 min (120 atoms, 15 k-points) on 16 vCPUs, summing to 2.5 h.", "phono3py and FourPhonon, phonon Boltzmann transport with three-phonon scattering and randomly sampled four-phonon processes, after a fit of force constants to given forces (24 atoms, 294 three-phonon q-points): 6.5 min on 16 vCPUs (AMD EPYC).", "Together these used 41 vCPU-hours."]}}